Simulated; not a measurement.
{"formula": "MoFe2B4", "space_group": "Immm", "property": "electric field gradients and quadrupole couplings", "method": {"name": "r²SCAN", "program": "dft", "known_error": "In our tests on 74 crystals, none a known magnet or with a U, 83 quadrupole couplings lay typically 10% from the measured ones, but small ones can be far off, and in four salts with nearly degenerate d orbitals Fe's Mössbauer splittings were mostly 1.6 to 3 times too large."}, "notes": ["The gradients are for atoms at rest. Vzz is the tensor's principal value of largest size. A coupling is the size of eQVzz/h, for the isotope's tabulated quadrupole moment Q (Stone, IAEA, INDC(NDS)-0833, 2021). A site's number counts its element's sites in the structure's order.", "The gradients are those of the magnetic state, whose order, uneven filling of the orbitals or slight distortion can give a site a gradient or an asymmetry that the structure's symmetry forbids. Where it makes a site's atoms differ, the largest is given. An NQR line leaves out the hyperfine field of that order, which would split it.", "The remaining notes are on the crystal's structure and ground state.", "r²SCAN puts the magnetic metals Cr, Fe and Co too low in energy beside many of their compounds, so one that has been made can seem unstable, most of all where that element is among its competing phases.", "r²SCAN can give a metal moments that are too large, or that the real one lacks, and can choose the wrong order."], "caution": "Some of these results are doubtful; see the notes after them.", "values": {"sites": {"Mo": {"Vzz_1e21_V_per_m2": 5.41, "asymmetry": 0.23, "isotope": "95Mo", "quadrupole_coupling_size_MHz": 2.88, "highest_NQR_line_MHz": 0.853}, "Fe": {"Vzz_1e21_V_per_m2": -4.42, "asymmetry": 0.82}, "B1": {"Vzz_1e21_V_per_m2": 0.09, "asymmetry": 0.37, "Vzz_axis": "at 58° to its shortest bond (to B)", "isotope": "11B", "quadrupole_coupling_size_MHz": 0.089, "highest_NQR_line_MHz": 0.045}, "B2": {"Vzz_1e21_V_per_m2": 0.24, "asymmetry": 0.68, "Vzz_axis": "at 80° to its shortest bond (to B)", "isotope": "11B", "quadrupole_coupling_size_MHz": 0.231, "highest_NQR_line_MHz": 0.124}}}, "structure": {"cell": {"a": 2.968, "b": 3.103, "c": 12.72}, "sites": [["Mo", "2a", 0, 0, 0], ["Fe", "4j", 0.5, 0, 0.1842], ["B", "4i", 0, 0, 0.4273], ["B", "4j", 0.5, 0, 0.3504]], "relaxed_in": "r²SCAN", "starting_structure": "a calculated one from the Materials Project"}, "ground_state": {"method": "r²SCAN", "program": "dft", "energy_above_hull_meV_per_atom": 30, "magnetic_order": "antiferromagnetic"}, "notes_on_the_results": {"notes": ["By Löwdin's projections, B1's p orbital along the axis of Vzz holds 0.86 electrons, and the two across it 0.89 each on average; B2's p orbital along the axis of Vzz holds 0.91 electrons, and the two across it 0.90 each on average. These counts move charge from anions to cations, so they compare only between sites with like neighbours, and to about 0.03 electron. In our tests an imbalance of under 0.2 electron followed the gradient poorly.", "At Mo and Fe, a coarser mesh of k-points may change the gradient by up to a quarter, or by 0.04 × 10²¹ V/m² where it is small.", "Where the asymmetry is near 1, Vzz's sign and axis say little.", "The remaining notes are on the crystal's structure and ground state.", "In its magnetic order, a distortion strains the crystal by up to 0.2%, which is averaged out in the structure that is given."]}, "run_times": {"this_property": ["r²SCAN single point with electric field gradients, 2 runs (14 atoms, spin-polarised): 27 s (864 k-points) and 53 s (1,728 k-points) on 16 vCPUs (AMD EPYC).", "r²SCAN single point (14 atoms, 864 k-points, spin-polarised): 38 s on 16 vCPUs (AMD EPYC).", "Together these used 31 vCPU-minutes."]}}